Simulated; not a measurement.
{"formula": "CsPbPuI6", "space_group": "P312", "property": "effective masses", "method": {"name": "r²SCAN+rVV10 without spin–orbit coupling or phonons, as the bare bands' conductivity masses, averaged over each edge's carriers at 300 K", "program": "The DFT code and BoltzTraP2 26.3.1"}, "notes": ["A carrier's mass is the harmonic mean over directions.", "The distance to the next band is the least at one k-point, among the states within 0.1 eV of the edge.", "The masses are averaged over magnetic domains.", "A density-of-states mass is that of one band with both spins which would hold as many carriers.", "The moments are held in their order, which a real crystal may have lost at 300 K. Another order, even of nearly the same energy, can halve or double a heavy mass.", "Values are capped at 50 mₑ. A heavier mass is only rough, and the interpolation's noise can make it far too light.", "In reality an actinide's 5f bands are much changed by spin–orbit coupling and by correlation, which are left out, so the figures for any edge that is made of them are only a rough guide.", "Coordinates of k are in the reciprocal axes of the conventional cell.", "The remaining notes are on the crystal's structure and ground state.", "A partly filled 5f shell has several states in r²SCAN, and a calculation can end in one that is up to 0.1 eV per atom above the lowest, with another gap and another ranking of the magnetic orders.", "r²SCAN puts the filled 5f levels of plutonium too high and the empty ones too low, so the real gap may be much wider than r²SCAN's, as it was by 1.5 to 2 eV in our tests of three dioxides.", "With spin–orbit coupling a gap in r²SCAN+rVV10 is usually too narrow, so it needn't be nearer the real one than the gap without.", "r²SCAN+rVV10 can choose the wrong magnetic order, or give one to a crystal that really has none."], "caution": "Some of these results are doubtful; see the notes after them.", "values": {"electron_mass_mₑ": "over 50", "electron_masses_by_direction_mₑ": {"in the ab plane": "over 50", "along c": "over 50"}, "electron_density_of_states_mass_mₑ": 17, "effective_density_of_conduction_states_at_300_K_per_cm3": 1.8e+21, "conduction_bottom_at": "near k = (0.2, 0.2, 0.33)", "distance_to_the_next_conduction_band_of_its_spin_eV": 0.01, "distance_to_the_conduction_bottom_of_the_other_spin_eV": 1.7, "hole_mass_mₑ": "over 50", "hole_masses_by_direction_mₑ": {"in the ab plane": "over 50", "along c": "over 50"}, "hole_density_of_states_mass_mₑ": 17, "effective_density_of_valence_states_at_300_K_per_cm3": 1.8e+21, "valence_top_at": "M", "distance_to_the_next_valence_band_of_its_spin_eV": 0.15, "distance_to_the_valence_top_of_the_other_spin_eV": 0.75}, "structure": {"cell": {"a": 8.206, "c": 7.82}, "sites": [["Cs", "1a", 0, 0, 0], ["Pb", "1d", "1/3", "2/3", 0.5], ["Pu", "1f", "2/3", "1/3", 0.5], ["I", "6l", 0.3896, 0.0106, 0.7387]], "relaxed_in": "r²SCAN+rVV10", "starting_structure": "a calculated one from the Alexandria database"}, "ground_state": {"method": "r²SCAN+rVV10", "program": "dft", "energy_above_hull_meV_per_atom": 44, "magnetic_order": "ferromagnetic", "kind_of_order_is_decided_in_this_method": false}, "notes_on_the_results": {"notes": ["Electrons, whose edge lies at a point near k = (0.2, 0.2, 0.33): 150 mₑ in the ab plane and 94 along c, with a harmonic mean of 130. Their density-of-states mass, that of one band with both spins which would hold as many carriers as all their valleys do, is 17.3 mₑ. At the edge's own wavevector, the next band of its spin lies 0.04 eV higher. Among the states within 0.1 eV of the edge, that vertical distance falls to about 0.01 eV. The other spin's edge lies about 1.70 eV higher.", "The valence band comes within 0.02 eV of its top at a point near k = (0.2, 0.2, 0.33) too.", "Holes, whose edge lies at M: 920 mₑ in the ab plane and 2300 along c, with a harmonic mean of 1200. Their band comes within 0.02 eV of that edge at a point near k = (0.2, 0.2, 0.33), where the gap counts as direct. Their density-of-states mass, that of one band with both spins which would hold as many carriers as all their valleys do, is 17.3 mₑ. At the edge's own wavevector, the next band of its spin lies 0.19 eV lower. Among the states within 0.1 eV of the edge, that vertical distance falls to about 0.15 eV. The other spin's edge lies about 0.75 eV lower.", "HSE06 puts the conduction bottom near k = (0.15, 0.15, 0.41), so the electrons' masses may differ from these.", "HSE06 puts the valence top near k = (0.33, 0.33, 0.33), so the holes' masses may differ from these.", "The gap of these bands, 1.05 eV, is well under HSE06's, 2.83, so their edges may be other states than the real ones, or have other shapes.", "A check of the slopes at some points suggests that the interpolation makes the electrons about 10% too heavy.", "The remaining notes are on the crystal's structure and ground state.", "The ground state's moments on plutonium are the spins alone, without the orbital moments that spin–orbit coupling brings. The real moments on plutonium, and their order, may be quite different, or they may vanish.", "The magnetic order is undecided, since the lowest states are too close to rank with confidence. The spins lie 7.9 Å or more apart and hardly couple, so they would be paramagnetic at all but the lowest temperatures.", "A distortion to a lower symmetry strains the crystal by up to 1.3% and shifts atoms by up to 0.05 Å, which is averaged out in the structure that is given."], "on_the_method": {"known_error": "We have no test on magnets or on bands as narrow as its electrons' and holes', whose masses depend strongly on the functional, and whose real carriers often hop as small polarons."}}, "run_times": {"this_property": ["r²SCAN+rVV10 single point with band energies, 5 runs (9 atoms, 90 k-points, spin-polarised): from 4.4 min (bands at 2 k-points) to 11 min (bands at 320 k-points) on 16 vCPUs (Intel Xeon), summing to 34 min.", "BoltzTraP2, band interpolation and Boltzmann transport (9 atoms, 6 bands, 40 irreducible k-points): 3 s on 4 vCPUs (AMD EPYC).", "Together these used 9.0 vCPU-hours."]}}